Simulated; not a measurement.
{"formula": "Ca5Si2N6", "space_group": "C2/c", "property": "Seebeck coefficient against doping and temperature", "of": {"carriers": "electrons"}, "method": {"name": "Boltzmann equation at a constant relaxation time, on r²SCAN's bands with spin–orbit coupling", "program": "The DFT code and BoltzTraP2 26.3.1", "known_error": "In our only tests with gaps over 1 eV in r²SCAN, on three oxides and TiCoSb, whose gaps reach 2.2 eV, it fell short of all 14 measured coefficients, typically by a third. Our checks add no k-points between the lines that a note describes, so a value can occasionally be off by several times what they show, above all where many bands cross near an edge, as in a supercell."}, "notes": ["Each mass is that of one parabolic band with as many electrons and the same conductivity or Seebeck coefficient.", "The values without an axis are for grains of all orientations side by side. In so low a symmetry the axes are the conductivity's principal ones, which are found anew at each doping and temperature.", "While one sign of carrier conducts, the coefficient depends on how the relaxation time changes with energy, and not on its length. The second set of values has scattering in proportion to the density of states, which in doped crystals missed measurements by more, nearly always falling short, and sometimes had the wrong sign.", "Doping only moves the Fermi level in the static crystal's bands, which is crude at 10²¹ per cm³. Phonon drag and polarons are left out, and whether the crystal can be so doped or so heated isn't calculated.", "The remaining notes are on the crystal's structure and ground state.", "The gap in r²SCAN is typically 20 to 30% too narrow, by our tests."], "structure": {"cell": {"a": 9.788, "b": 6.029, "c": 12.696, "beta": 100.23}, "sites": [["Ca", "4e", 0, 0.119, 0.25], ["Ca", "8f", 0.0646, 0.2399, 0.9989], ["Ca", "8f", 0.1534, 0.4142, 0.7163], ["Si", "8f", 0.2233, 0.37, 0.4241], ["N", "8f", 0.0584, 0.4566, 0.3727], ["N", "8f", 0.1511, 0.0419, 0.6478], ["N", "8f", 0.2242, 0.0689, 0.4376]], "relaxed_in": "r²SCAN", "starting_structure": "a calculated one from the Materials Project"}, "values": {"net_doping_per_cm3": [1e+18, 1e+19, 1e+20, 1e+21], "seebeck_coefficient_microvolt_per_K": {"300 K": [-405, -216, -90, -44], "600 K": [-536, -342, -184, -81], "900 K": [-630, -434, -252, -110]}, "seebeck_coefficient_with_scattering_by_density_of_states_microvolt_per_K": {"300 K": [-353, -165, -17, -5], "600 K": [-442, -247, -71, 3], "900 K": [-513, -316, -130, -4]}, "seebeck_coefficient_by_axis_microvolt_per_K": {"best conducting": {"300 K": [-404, -214, -76, -54], "600 K": [-515, -321, -223, -95], "900 K": [-668, -471, -287, -123]}, "second": {"300 K": [-409, -221, -114, -35], "600 K": [-570, -378, -155, -62], "900 K": [-599, -402, -221, -88]}, "third": {"300 K": [-404, -214, -80, -26], "600 K": [-519, -325, -162, -64], "900 K": [-607, -410, -229, -98]}}, "conductivity_over_relaxation_time_1e18_per_ohm_m_s": {"300 K": [0.054, 0.53, 4.6, 28], "600 K": [0.045, 0.45, 3.9, 25], "900 K": [0.034, 0.34, 3.1, 21]}, "conductivity_over_relaxation_time_by_axis_1e18_per_ohm_m_s": {"best conducting": {"300 K": [0.065, 0.64, 5.3, 48], "600 K": [0.051, 0.5, 4.7, 42], "900 K": [0.043, 0.43, 4.2, 35]}, "second": {"300 K": [0.05, 0.49, 4.7, 20], "600 K": [0.048, 0.48, 4.1, 18], "900 K": [0.034, 0.33, 2.9, 15]}, "third": {"300 K": [0.047, 0.46, 3.8, 16], "600 K": [0.037, 0.36, 3.0, 15], "900 K": [0.025, 0.25, 2.2, 12]}}, "fermi_level_above_the_conduction_band_bottom_eV": {"300 K": [-0.06, 0.01, 0.13, 0.32], "600 K": [-0.18, -0.06, 0.09, 0.3], "900 K": [-0.35, -0.17, 0.02, 0.26]}, "conductivity_mass_in_electron_masses": {"300 K": [0.52, 0.53, 0.61, 1.0], "600 K": [0.62, 0.63, 0.72, 1.1], "900 K": [0.83, 0.83, 0.91, 1.3]}, "seebeck_mass_in_electron_masses": {"300 K": [0.5, 0.51, 0.69, 1.5], "600 K": [0.69, 0.71, 0.9, 1.4], "900 K": [0.96, 0.97, 1.1, 1.3]}, "highest_power_factor_over_relaxation_time_1e10_W_per_m_K2_s": {"300 K": 7.4, "600 K": 19, "900 K": 28}, "doping_at_that_power_factor_per_cm3": {"300 K": 4e+20, "600 K": 5e+20, "900 K": 5e+20}, "seebeck_coefficient_at_that_power_factor_microvolt_per_K": {"300 K": -70, "600 K": -115, "900 K": -148}, "with_a_coefficient_of_at_least_100_microvolt_per_K": {"highest_power_factor_over_relaxation_time_1e10_W_per_m_K2_s": {"300 K": 3.3}, "doping_at_that_power_factor_per_cm3": {"300 K": 7e+19}, "seebeck_coefficient_at_that_power_factor_microvolt_per_K": {"300 K": -101}}, "gap_of_these_bands_eV": 2.67}, "ground_state": {"method": "r²SCAN", "program": "dft", "energy_above_hull_meV_per_atom": 0, "magnetic_order": "none"}, "notes_on_the_results": {"notes": ["The bands have a gap of 2.67 eV, against a gap of 2.67 eV without spin–orbit coupling.", "The sums count the calculated bands' states within 1.2 eV of the band edges, with BoltzTraP2's limit on the Fermi function's argument (fd._FD_XMAX) set to 60. For the second set, our script finds the mean squared velocity at each energy in bins of 0.005 meV, on up to eight randomly shifted k-meshes.", "BoltzTraP2 interpolated the bands from 773 k-points that symmetry leaves distinct, and misses further points near the edges by about 1 meV. The crystal's lattice planes lie up to 12.5 Å apart, so each k-point near a band edge was put on a line of 16 across the zone, at right angles to those planes. As a check, the sums were repeated with lines of half as many, and with a Fourier series that is smoother from one line to the next, each time with other random shifts. That changes the given tables of Seebeck coefficients and conductivities by 3% or less, with a coefficient's size taken as at least 86 μV/K and at most 500.", "The highest power factor is sought among the dopings of 10¹⁷ to 10²¹ per cm³ that give the coefficient the carriers' own sign, and leave the Fermi level within 0.5 eV of the gap. At 300 K its coefficient is under 100 μV/K in size, so the carriers' own conduction of heat would leave a poor thermoelectric."]}, "run_times": {"this_property": ["r²SCAN+SOC single point with band energies, 3 runs (26 atoms, 30 k-points): from 33 s (bands at 27 k-points) to 87 s (bands at 113 k-points) on 16 vCPUs (AMD EPYC), summing to 2.7 min.", "r²SCAN+SOC single point with band energies, 3 runs (26 atoms, 30 k-points): from 3.0 min (bands at 211 k-points) to 4.6 min (bands at 210 k-points) on 16 vCPUs (Intel Xeon), summing to 11 min.", "BoltzTraP2, band interpolation and Boltzmann transport, 3 runs (26 atoms, 18 bands): from 23 s (391 irreducible k-points) to 37 s (773 irreducible k-points) on 4 vCPUs (AMD EPYC), summing to 96 s.", "Together these used 3.8 vCPU-hours."]}}